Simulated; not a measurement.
{"formula": "LiGaSi2O6", "space_group": "C2/c", "property": "Bader charges", "method": {"name": "r²SCAN, with Bader's analysis of the density", "program": "our DFT code", "known_error": "In our tests on over 100 crystals, our DFT code's and VASP's mean charges of an element differed by 0.01 e in the median, and by about 0.3 e at most, in perchlorates, where our DFT code's match a calculation with all the electrons."}, "notes": ["Sites are numbered by element in the order of the structure's list, and are given only where an element's atoms differ by 0.05 e or more.", "A Bader charge is not an oxidation state: in a salt it's usually smaller, and in an alloy it also counts how the atoms share the space.", "Our own script averages the atoms' charges, and gives any maximum of the density on a bond between two like atoms of a non-metal or metalloid to those atoms.", "The remaining notes are on the crystal's structure and ground state.", "The gap in r²SCAN is typically 20 to 30% too narrow, by our tests."], "values": {"mean_charges_e": {"Li": 0.92, "Ga": 2.07, "Si": 3.34, "O": -1.61}, "charges_of_unlike_sites_e": {"O1": -1.55, "O2": -1.58, "O3": -1.7}, "mean_basin_volumes_Å3": {"Li": 3.4, "Ga": 6.9, "Si": 2.7, "O": 14.3}}, "structure": {"cell": {"a": 9.563, "b": 8.594, "c": 5.274, "beta": 110.34}, "sites": [["Li", "4e", 0, 0.243, 0.25], ["Ga", "4e", 0, 0.5987, 0.25], ["Si", "8f", 0.2026, 0.0912, 0.7383], ["O", "8f", 0.114, 0.4159, 0.1444], ["O", "8f", 0.133, 0.2616, 0.6707], ["O", "8f", 0.1432, -0.0034, 0.4537]], "relaxed_in": "r²SCAN", "starting_structure": "a measured one from the Crystallography Open Database"}, "ground_state": {"method": "r²SCAN", "program": "our DFT code", "energy_above_hull_meV_per_atom": 13, "magnetic_order": "none"}, "run_times": {"this_property": ["Our DFT code, r²SCAN single point with Bader charges (20 atoms, 196 k-points): 11 s on 16 vCPUs (AMD EPYC)."]}}